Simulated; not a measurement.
{"formula": "Al2SiO4(OH)2", "space_group": "Pnma", "property": "relaxed structure and ground state", "method": {"name": "r²SCAN+D4", "program": "dft", "in_general": "The crystal is relaxed with density functional theory in a plane-wave PAW code, using r²SCAN+D4, with spin. That is r²SCAN, a meta-GGA functional, with the D4 correction for dispersion forces. DFT starts from a learned potential's guess (PET-MAD or PET-OMat) where that lies near the starting structure, and from the starting structure too where the guess goes far. A few collinear magnetic orders are tried wherever a moment survives, and the relaxation keeps the starting symmetry unless such an order lowers it. All this is at 0 K, for perfectly ordered crystals, without zero-point energy, spin–orbit coupling or a Hubbard U. D4 adds an attraction between pairs of atoms, whose strength goes by their elements, their numbers of neighbours and their estimated charges, and a term for triples. For many elements the pairs' strength can change abruptly with the number of neighbours, which put steps of up to 40 meV per atom in the energies of their measured crystals as we scaled the cells. Such steps turned up with Be, Na, Mg, K, Ca, Cr, Mn, Fe, Co, Ni, Rb, Sr, Tc, Ru, Pd, In, Sn, Cs, Ba, Eu, Re, Os, Tl and Pb, though seldom with some of them. Smaller ones, of up to about 7 meV per atom, also turned up with some of the other elements, most often Mo and W.", "caveats": ["The real crystal has each H in one of two places at random. This is an ordered model of it."]}, "structure": {"cell": {"a": 8.939, "b": 8.501, "c": 4.656}, "sites": [["Al", "8d", 0.1298, 0.0806, 0.0955], ["H", "8d", 0.2219, 0.136, 0.5541], ["Si", "4c", 0.439, 0.25, 0.8989], ["O", "4c", 0.0293, 0.25, 0.2942], ["O", "4c", 0.2541, 0.25, 0.9308], ["O", "8d", 0.0075, 0.5947, 0.2134], ["O", "8d", 0.2482, 0.563, 0.9074]], "relaxed_in": "r²SCAN+D4", "starting_structure": "a calculated one from the Open Quantum Materials Database", "before_relaxation": {"space_group": "Pnma", "cell": {"a": 8.948, "b": 8.479, "c": 4.662}, "sites": [["Al", "8d", 0.1298, 0.0802, 0.0974], ["H", "8d", 0.2211, 0.1383, 0.5615], ["Si", "4c", 0.4392, 0.25, 0.9004], ["O", "4c", 0.0276, 0.25, 0.2897], ["O", "4c", 0.2531, 0.25, 0.9283], ["O", "8d", 0.0061, 0.5933, 0.2162], ["O", "8d", 0.2482, 0.5652, 0.9115]]}}, "values": {"volume_Å3_per_atom": 8.04, "density_g_per_cm3": 3.38, "formation_energy_eV_per_atom": -2.654, "band_gap_eV": 6.41, "least_direct_gap_eV": 6.41, "magnetic_order": "none"}, "notes_on_the_results": {"notes": ["Relaxed Al₂SiO₄(OH)₂: space group Pnma, 44 atoms in the primitive cell, 8.04 Å³ per atom, 3.38 g/cm³", "Neighbours: Al has 6 O at 1.82 to 1.97 Å [AlO₆ octahedron, angles 84 to 100°]. H has 1 O at 0.96 Å, and faces 1 O at 2.02 Å (O–H···O 152°). Si has 4 O (1 at 1.64, 2 at 1.65 and 1 at 1.66 Å) [SiO₄ tetrahedron, angles 106 to 114°]. O1, O2 and O3 have 1 Si at 1.64 to 1.66 Å and 2 Al at 1.90 to 1.97 Å. O4 has 1 H at 0.96 Å and 2 Al at 1.82 and 1.84 Å (Al–O–Al 141°). The shortest Al–Al distance is 2.84 Å and Al–Si 3.21 Å.", "Formation energy: −2.654 eV per atom, from fcc Al (space group Fm-3m), H₂ molecules, Si (space group Fd-3m) and O₂ molecules.", "Magnetism: no moments survive from a start with parallel spins.", "Band gap (r²SCAN+D4): 6.41 eV, direct, at Γ."]}, "run_times": {"this_calculation": ["The learned potential PET-MAD, first guess at the structure, which DFT may not use (44 atoms): 22 s on 4 vCPUs (AMD EPYC).", "r²SCAN+D4 single point (44 atoms, 24 k-points, spin-polarised): 13 s on 4 vCPUs (AMD EPYC).", "r²SCAN+D4 single point (44 atoms, 108 k-points): 11 s on 16 vCPUs (Intel Xeon).", "r²SCAN+D4 relaxation (44 atoms, 24 k-points, 6 steps): 9 s on 16 vCPUs (AMD EPYC).", "r²SCAN+D4 single point with band energies, 2 runs (44 atoms, 24 k-points): 7 s (bands at 10 k-points) and 13 s (bands at 52 k-points) on 16 vCPUs (AMD EPYC).", "Together these used 13 vCPU-minutes."]}}